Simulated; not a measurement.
{"series": "CH3C(C)CH3*, on the clean faces of conductors", "what_changes": "the face", "about": "These values are gathered from the members' own records, and the series may have further members that aren't given here. A pair of members is compared in the methods that have both. The methods disagree on it if two put it in opposite orders, each by more than any stated margin, and it's otherwise too close to tell if one is within that margin. Signs are counted likewise. A percentage is null where the mean size is within the margin. Agreement between methods doesn't show that they're right.", "quantities": [{"quantity": "the energy of 4 CH4(g) → CH3C(C)CH3* + 5 H2(g), in eV", "methods_and_checks": ["Plane-wave PAW DFT. rev-vdW-DF2 made the structures and vibrations, from starts that learned potentials proposed, and r²SCAN+rVV10, optB88-vdW and RPBE are single points on those structures. optB88-vdW is close kin to rev-vdW-DF2, so their agreement shows little, and RPBE has no dispersion, so it binds large fragments too weakly. A star marks what is adsorbed. Each fragment is alone in its cell on a clean face, where a film that grows is crowded and rough. Energies are electronic, with no zero-point energy unless they say so. Against 9 binding energies of H, O and small molecules on Ru, Rh and Ir, derived from measurements, the mean absolute error was 0.33 eV (29% of the mean size) in rev-vdW-DF2, 0.49 (43%) in r²SCAN+rVV10, 0.33 (29%) in optB88-vdW and 0.29 (25%) in RPBE. In rev-vdW-DF2, all of them were too strong. RPBE's error is mostly that of NH₃ and two alkanes, which it binds too weakly or not at all. In rev-vdW-DF2, 7 differences between them of over 0.2 eV (0.61 on average) were 25% off, and 100% had the right sign. So rev-vdW-DF2 missed our pass mark (0.2 eV and 25%, with differences under 50% off and 85% right in sign). Trends between faces are barely tested. No measured case had a halogen, a precursor or a large ligand, or was on Mo or a compound."], "members": [{"member": "Al₃Ti(110)", "rev-vdW-DF2": 3.36, "r²SCAN+rVV10": 3.83, "optB88-vdW": 3.26, "RPBE": 4.64}, {"member": "CoAl(110)", "rev-vdW-DF2": 2.72, "r²SCAN+rVV10": 2.97, "optB88-vdW": 2.77, "RPBE": 3.97}, {"member": "D0₂₃-ZrAl₃(110)", "rev-vdW-DF2": 3.32, "r²SCAN+rVV10": 3.78, "optB88-vdW": 3.22, "RPBE": 4.57}, {"member": "Ir(111)", "rev-vdW-DF2": 2.16, "r²SCAN+rVV10": 2.33, "optB88-vdW": 2.23, "RPBE": 3.6}, {"member": "Mo(110)", "rev-vdW-DF2": 2.27, "r²SCAN+rVV10": 2.57, "optB88-vdW": 2.27, "RPBE": 3.58}, {"member": "Mo₅Si₃(110)", "rev-vdW-DF2": 2.88, "r²SCAN+rVV10": 3.23, "optB88-vdW": 2.85, "RPBE": 4.18}, {"member": "Ni(111)", "rev-vdW-DF2": 2.83, "r²SCAN+rVV10": 3.25, "optB88-vdW": 2.81, "RPBE": 4.18}, {"member": "NiAl(110)", "rev-vdW-DF2": 3.58, "r²SCAN+rVV10": 3.92, "optB88-vdW": 3.57, "RPBE": 4.75}, {"member": "Rh(111)", "rev-vdW-DF2": 2.38, "r²SCAN+rVV10": 2.59, "optB88-vdW": 2.42, "RPBE": 3.81}, {"member": "Ru(0001)", "rev-vdW-DF2": 2.18, "r²SCAN+rVV10": 2.41, "optB88-vdW": 2.22, "RPBE": 3.62}, {"member": "Ru(10-11)", "rev-vdW-DF2": 2.06, "r²SCAN+rVV10": 2.32, "optB88-vdW": 2.14, "RPBE": 3.48}, {"member": "Ru(10-15)", "rev-vdW-DF2": 2.15, "r²SCAN+rVV10": 2.32, "optB88-vdW": 2.34, "RPBE": 3.88}, {"member": "RuAl(110)", "rev-vdW-DF2": 2.68, "r²SCAN+rVV10": 2.97, "optB88-vdW": 2.73, "RPBE": 3.93}, {"member": "TaSi₂(10-12)", "rev-vdW-DF2": 2.88, "r²SCAN+rVV10": 3.31, "optB88-vdW": 2.82, "RPBE": 4.23}, {"member": "W(110)", "rev-vdW-DF2": 2.04, "r²SCAN+rVV10": 2.26, "optB88-vdW": 2.08, "RPBE": 3.36}, {"member": "β-Mo₂N(001)", "rev-vdW-DF2": 2.28, "r²SCAN+rVV10": 2.64, "optB88-vdW": 2.31, "RPBE": 3.72}, {"member": "γ-TiAl(110)", "rev-vdW-DF2": 3.1, "r²SCAN+rVV10": 3.55, "optB88-vdW": 3.06, "RPBE": 4.41}], "agreement": {"margin": 0.05, "all methods but RPBE": {"on_each_member's_sign": {"agree": 17, "disagree": 0}, "on_each_pair's_order": {"agree": 116, "disagree": 2, "too_close_to_tell": 18}}, "all methods": {"on_each_member's_sign": {"agree": 17, "disagree": 0}, "on_each_pair's_order": {"agree": 114, "disagree": 4, "too_close_to_tell": 18}}, "r²SCAN+rVV10 against rev-vdW-DF2": {"on_each_member's_sign": {"agree": 17, "disagree": 0}, "on_each_pair's_order": {"agree": 122, "disagree": 0, "too_close_to_tell": 14}, "mean_difference": 0.316, "mean_absolute_difference_as_percent_of_the_mean_size": 12.0, "mean_absolute_difference_in_changes_between_members_as_percent_of_their_mean_size": 21.0}, "optB88-vdW against rev-vdW-DF2": {"on_each_member's_sign": {"agree": 17, "disagree": 0}, "on_each_pair's_order": {"agree": 120, "disagree": 1, "too_close_to_tell": 15}, "mean_difference": 0.0135, "mean_absolute_difference_as_percent_of_the_mean_size": 2.1, "mean_absolute_difference_in_changes_between_members_as_percent_of_their_mean_size": 13.9}, "RPBE against rev-vdW-DF2": {"on_each_member's_sign": {"agree": 17, "disagree": 0}, "on_each_pair's_order": {"agree": 120, "disagree": 3, "too_close_to_tell": 13}, "mean_difference": 1.36, "mean_absolute_difference_as_percent_of_the_mean_size": 51.3, "mean_absolute_difference_in_changes_between_members_as_percent_of_their_mean_size": 22.9}}}]}